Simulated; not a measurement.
{"formula": "BaAs2", "space_group": "Pc", "property": "point defect", "of": {"defect": "Ge on As's site", "site": ["As", "2a", 0.1051, 0.4885, 0.2394]}, "method": {"name": "DD-RSH-CAM supercell at one k-point, with the atoms held where r²SCAN+rVV10 left them after a search in PBEsol, and corrected for its size", "program": "VASP 6.6.1, with our DFT code for the band gap and the permittivities, and pydefect 0.10.1 for the correction", "known_error": "Four deep acceptors' levels were 0.4 to 1.2 eV deeper than measured."}, "notes": ["Only the nearest neighbours are listed, so longer bonds may be left out."], "caution": "Some of these results are doubtful; see the notes after them.", "structure": {"cell": {"a": 6.58, "b": 12.606, "c": 8.099, "beta": 127.96}, "sites": [["Ba", "2a", 0, 0.0771, 0], ["Ba", "2a", 0.2791, 0.2741, 0.5697], ["Ba", "2a", 0.5516, 0.4163, 0.2027], ["As", "2a", 0.1051, 0.4885, 0.2394], ["As", "2a", 0.4305, 0.0777, 0.9055], ["As", "2a", 0.5727, 0.1083, 0.4622], ["As", "2a", 0.7189, 0.155, 0.2526], ["As", "2a", 0.8529, 0.3439, 1.0026], ["As", "2a", 0.898, 0.3467, 0.7138]], "relaxed_in": "r²SCAN+rVV10", "starting_structure": "a measured one from the Crystallography Open Database"}, "values": {"host_band_gap_eV": 0.79, "stable_charges": [0, -1], "transition_levels": [{"charges": "0/-1", "above_valence_band_eV": null, "below_conduction_band_eV": null}]}, "ground_state": {"method": "r²SCAN+rVV10", "program": "our DFT code", "energy_above_hull_meV_per_atom": 0, "magnetic_order": "none"}, "notes_on_the_results": {"notes": ["Charges from +3 to −1 were calculated, in a supercell of 54 atoms whose images lie 10.4 Å apart. There, at one mean-value k-point, away from Γ, VASP relaxed 19 defect structures with PBEsol, and then, with r²SCAN+rVV10, the best at each charge that the defect held. A relaxation stops, often at its first step in the second functional, once it is predicted to gain under 4 meV more in the first or 8 meV in the second, and that gain is counted. One that runs out of steps may have up to 50 meV left. The size correction (after Kumagai and Oba) uses a static permittivity of 16 to 22 by axis. Of three sites it is on the one that is lowest at a charge of −1, by 0.02 and 0.21 eV in PBEsol. Its other charges were started only there, and on another site its levels may differ. Of the six sites that As has, only three were calculated.", "VASP then ran DD-RSH-CAM on five of the defect's structures and on the perfect cell, with the atoms held. Those are the states that were stable in r²SCAN or might become so, and the hybrid hasn't tested any other charge. The valence-band top is the perfect cell's highest level, moved by r²SCAN's step from its k-point to the true top, and the gap of 0.8 eV is DD-RSH-CAM's by our DFT code. DD-RSH-CAM's share of exact exchange falls from 100% at short range to 8% at long range, which is the inverse of the crystal's electronic permittivity, and is half way between at 0.4 Å.", "A carrier is widely spread in the hybrid. In so small a cell its exchange with itself and the size correction then make its level too deep, so that isn't settled. In our tests such acceptors came out 0.15 to 0.35 eV deeper than measured.", "As the Fermi level rises through the gap, the defect's charge goes from 0 to −1. (0/−1) isn't settled, and came out 0.28 eV above the valence-band top and 0.51 eV below the conduction-band bottom. No positive state was found to be stable in the gap (though +2 misses by only 0.01 eV).", "Counting from the valence-band top, the study from r²SCAN+rVV10's energies, in HSE06's gap of 0.8 eV, has (0/−1) shallow, about 0.034 eV from the valence-band top by a hydrogen-like model.", "At a charge of −1, it has 2 As at 2.42 to 2.46 Å, where As had 2 As at 2.42 Å. At a charge of 0, with one unpaired electron and 39% of the atoms' spin on one Ge and three As, it has 2 As at 2.41 to 2.46 Å, where As had 2 As at 2.42 Å.", "At a charge of 0 a carrier has a wide orbital, which in so small a cell gains up to 0.13 eV too much by exchange with itself, so it may be bound that much less.", "The remaining notes are on the crystal's structure and ground state.", "At its size, the gap in r²SCAN+rVV10 is typically 20 to 40% too narrow, by our tests, and can be under half the real one."]}, "run_times": {"this_property": ["Our DFT code, r²SCAN DFPT permittivity and Born charges with their ground state (18 atoms, 80 k-points, 196-point k-mesh for the density and further k-points of its own for the field's response): 9.9 min on 16 vCPUs (AMD EPYC).", "Our DFT code, RPA@r²SCAN dielectric matrix at one q-point with its ground state (18 atoms, 2 k-points, 2,210 empty bands, 100 eV screening cutoff): 1.7 min on 16 vCPUs (AMD EPYC).", "Our DFT code, DD-RSH-CAM single point (18 atoms, 32 k-points): 4.9 min on 32 vCPUs (AMD EPYC).", "Our DFT code, DD-RSH-CAM's screened stand-in single point with band energies (18 atoms, 32 k-points, bands at 5 k-points): 6.8 min on 32 vCPUs (AMD EPYC).", "Our DFT code, r²SCAN single point (18 atoms, 18 k-points): 29 s on 4 vCPUs (AMD EPYC).", "Our DFT code, r²SCAN single point (18 atoms, 80 k-points): 26 s on 16 vCPUs (AMD EPYC).", "Our DFT code, r²SCAN single point with band energies, 2 runs (18 atoms, 48 k-points): 47 s (bands at 21 k-points) and 56 s (bands at 108 k-points) on 16 vCPUs (AMD EPYC).", "Our DFT code, r²SCAN single point with band energies (18 atoms, 40 k-points, bands at 4 k-points): 43 s on 4 vCPUs (AMD EPYC).", "Our DFT code, HSE06 single point with band energies (18 atoms, 32 k-points, bands at 5 k-points): 5.3 min on 32 vCPUs (AMD EPYC).", "Our DFT code, r²SCAN DFPT Γ-point phonons, permittivity and Born charges with their ground state (18 atoms, 80 k-points, 196-point k-mesh for the density and further k-points of its own for the field's response): 11 min on 16 vCPUs (AMD EPYC).", "pydefect, finite-size charge corrections, 24 runs: 2 to 3 s each on 4 vCPUs (AMD EPYC), summing to 59 s.", "Its runs, timed or not, include those on the perfect crystal, and the semilocal search for the defect's structures."]}}